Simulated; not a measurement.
{"material": "amorphous Sn₅₈In₁₉Si₁₃Ga₁₀ oxide", "family": "amorphous oxide semiconductors", "design": {"base": "Sn", "second": "Si", "second_percent": 13, "third": "Ga", "third_percent": 10, "fourth": "In", "fourth_percent": 19}, "nominal_atomic_percent": {"Ga": 3.5, "In": 6.65, "O": 64.97, "Si": 4.55, "Sn": 20.32}, "method": "One cell of this glass, which learned potentials quenched from the melt and DFT then relaxed. One cell's values scatter about the glass's. Springs kept the hot anions from pairing. So fast a quench leaves more disorder than a real glass has, and the composition may really crystallise or unmix. VASP then calculated the cells in r²SCAN+rVV10 at one k-point, without spin. A cell counts as relaxed if no force is over 0.15 eV/Å. A learned potential proposes how the ions follow a strain or a field, and directions in which it slides are pinned. That can leave one cell's modulus a fifth too high. The moduli are Voigt's averages, an upper bound. Neighbours are counted within 1.32 times the cation's usual distance to its three nearest anions, and their means are over the cations. The mean bond length averages each kind of bond's median. The formation energy is from the elements' crystals and molecules, whose runs had their own cutoff and k-meshes, with no correction. The electrons' responses are plain r²SCAN's. ε∞ is from our DFT code, by perturbation theory on a 3×3×3 mesh, with the cells as VASP had relaxed them. The ions' part of κ is VASP's, with Born charges from a finite field at one k-point. The spectrum is VASP's, of independent electrons on a 3×3×3 mesh, with the empty bands raised by HSE06's shift. Tauc's line is fitted where α is 30,000 to 200,000 per cm, and no gap is given where it ends well below the cells' lowest transitions. The index is at 633 nm, from our DFT code's ε∞, with that spectrum's dispersion.", "check_against_measurements": {"summary": "Against measurements on dense films and bulk glasses of oxides and oxynitrides, this method's mean error, and its root-mean-square error in a change, were: density 1% low and 5% (45 cases); Young's modulus 18% low and 21% (29 cases); index 1% high and 3% (34 cases); dielectric constant κ 3% low and 37% (76 cases); Tauc gap 13% low and 23% (31 cases, and 1 with no value). Over amorphous materials of all sorts, they were 1% high and 2% for 50 bond lengths, and 1% high and 13% for 53 coordination numbers. No formation energy or thermal conductivity was compared. Those cases had ε∞ from VASP's finite field at one k-point, so the index and κ with our DFT code's ε∞ haven't been compared with measurements.", "properties": {"density": {"bar": "met", "least_change_taken_as_resolved": "12%"}, "Young's modulus": {"bar": "missed, with an error in a change of 21% (23% among films), against a bar of 11% and 64% for predicting no change", "least_change_taken_as_resolved": "26%"}, "refractive index": {"bar": "missed, with an error in a change of 4.1% among films, against a bar of 3.5% and 19% for predicting no change", "least_change_taken_as_resolved": "7%"}, "dielectric constant κ": {"bar": "missed, with an error in a change of 37% (45% among films), against a bar of 15% and 90% for predicting no change", "least_change_taken_as_resolved": "57%"}, "mean bond length": {"bar": "missed, with an error in a change of 2.7% among films, against a bar of 2% and 22% for predicting no change", "least_change_taken_as_resolved": "4%"}, "mean coordination number": {"bar": "missed, with an error in a change of 13% (15% among films), against a bar of 10% and 69% for predicting no change", "least_change_taken_as_resolved": "17%"}}}, "atoms_in_the_cell": {"Ga": 4, "In": 6, "O": 63, "Si": 4, "Sn": 20}, "density_g_per_cm3": 6.005, "youngs_modulus_gpa": 127.074, "mean_coordination": 5.5, "mean_bond_length_angstrom": 2.028, "formation_energy_ev_per_atom": -1.914, "static_dielectric_constant": 12.224, "refractive_index": 2.028, "bulk_modulus_gpa": 97.825, "shear_modulus_gpa": 49.503, "electronic_dielectric_constant": 3.942, "hse06_gap_between_levels_at_gamma_ev": 2.491, "failures": [], "structure_from_the_learned_potential": {"cubic_cell_side_angstrom": 10.742, "positions_angstrom": {"Ga": [[5.315, 2.669, 6.653], [6.694, 3.359, 1.563], [3.893, 7.66, 8.233], [2.809, 5.597, 1.71]], "In": [[10.463, 5.199, 3.402], [9.851, 9.772, 9.424], [7.5, 5.581, 4.487], [7.667, 0.588, 8.053], [4.078, 10.052, 1.724], [1.923, 9.426, 6.265]], "O": [[2.441, 6.896, 0.354], [7.061, 6.99, 2.752], [5.876, 10.735, 0.703], [6.307, 0.115, 3.23], [9.599, 0.949, 3.261], [9.096, 4.459, 2.15], [3.058, 6.119, 4.256], [6.158, 7.575, 0.402], [2.483, 0.897, 6.397], [2.013, 9.877, 1.281], [5.855, 8.713, 5.463], [0.767, 8.734, 9.991], [2.982, 3.936, 2.815], [2.73, 4.292, 0.351], [4.222, 2.423, 8.197], [1.087, 2.124, 1.199], [9.317, 6.868, 4.11], [4.696, 5.843, 2.037], [6.948, 2.2, 9.214], [10.676, 9.01, 2.484], [2.682, 4.214, 6.827], [4.058, 9.082, 10.439], [3.312, 9.602, 4.644], [2.809, 9.182, 8.142], [1.23, 6.257, 7.926], [1.132, 6.196, 2.352], [4.777, 8.294, 2.662], [7.107, 4.536, 0.19], [1.374, 0.853, 3.992], [1.221, 3.457, 9.051], [9.505, 4.64, 7.402], [8.069, 9.792, 1.571], [3.837, 6.02, 8.91], [5.606, 0.001, 8.716], [8.478, 9.285, 4.413], [1.438, 0.878, 8.937], [9.441, 7.221, 1.055], [5.044, 2.813, 0.741], [3.411, 0.998, 10.698], [0.866, 7.641, 5.619], [10.285, 0.347, 0.329], [5.797, 7.978, 8.105], [9.326, 3.527, 9.99], [6.634, 3.878, 7.095], [9.806, 8.181, 7.8], [0.018, 2.54, 6.277], [8.927, 4.074, 4.866], [3.436, 7.418, 6.427], [7.865, 9.65, 9.506], [6.369, 4.023, 3.27], [4.259, 2.971, 5.114], [3.786, 1.145, 2.702], [8.287, 1.141, 5.895], [7.604, 1.788, 1.507], [0.108, 5.855, 10.207], [7.599, 9.584, 6.852], [5.405, 0.892, 5.834], [9.622, 0.954, 8.581], [8.266, 5.974, 9.272], [7.814, 7.064, 6.309], [5.509, 6.03, 4.922], [10.654, 10.049, 6.067], [0.483, 4.893, 5.302]], "Si": [[10.042, 3.985, 6.024], [6.735, 8.2, 6.772], [7.114, 0.312, 1.816], [5.691, 7.131, 1.854]], "Sn": [[0.76, 7.769, 1.059], [2.217, 2.438, 7.639], [6.984, 10.594, 5.056], [2.037, 5.943, 6.07], [9.02, 5.293, 0.402], [10.233, 0.992, 5.105], [9.643, 8.245, 5.751], [8.721, 8.287, 2.638], [2.363, 10.083, 9.9], [5.152, 1.585, 9.859], [6.039, 9.156, 9.948], [4.531, 4.57, 3.906], [0.431, 0.331, 2.164], [10.034, 6.329, 8.399], [7.593, 4.057, 8.859], [2.101, 5.361, 9.559], [4.301, 7.764, 4.617], [10.707, 2.037, 10.008], [3.058, 2.546, 1.335], [3.472, 1.0, 4.667]]}}, "structure_relaxed_by_dft": {"cubic_cell_side_angstrom": 10.726, "positions_angstrom": {"Ga": [[5.301, 2.673, 6.649], [6.693, 3.359, 1.567], [3.892, 7.642, 8.233], [2.802, 5.592, 1.718]], "In": [[10.448, 5.181, 3.399], [9.841, 9.764, 9.392], [7.492, 5.556, 4.492], [7.651, 0.601, 8.039], [4.075, 10.032, 1.73], [1.921, 9.414, 6.257]], "O": [[2.441, 6.896, 0.351], [7.056, 6.956, 2.747], [5.866, 0.0, 0.698], [6.297, 0.118, 3.225], [9.563, 0.946, 3.255], [9.082, 4.439, 2.144], [3.053, 6.115, 4.234], [6.169, 7.558, 0.392], [2.481, 0.892, 6.387], [2.006, 9.852, 1.287], [5.857, 8.698, 5.452], [0.76, 8.716, 9.978], [2.968, 3.923, 2.823], [2.718, 4.279, 0.351], [4.203, 2.429, 8.194], [1.081, 2.122, 1.192], [9.304, 6.846, 4.105], [4.696, 5.818, 2.034], [6.931, 2.216, 9.197], [10.653, 8.997, 2.493], [2.685, 4.198, 6.791], [4.056, 9.05, 10.426], [3.315, 9.589, 4.624], [2.808, 9.173, 8.13], [1.232, 6.243, 7.907], [1.122, 6.199, 2.355], [4.778, 8.268, 2.651], [7.08, 4.556, 0.192], [1.366, 0.868, 3.987], [1.206, 3.461, 9.029], [9.485, 4.631, 7.398], [8.047, 9.761, 1.565], [3.839, 5.984, 8.888], [5.59, 0.006, 8.699], [8.468, 9.275, 4.408], [1.436, 0.878, 8.929], [9.424, 7.216, 1.051], [5.036, 2.814, 0.742], [3.402, 0.989, 10.681], [0.865, 7.63, 5.597], [10.253, 0.343, 0.329], [5.792, 7.971, 8.095], [9.304, 3.528, 9.979], [6.628, 3.892, 7.076], [9.798, 8.17, 7.786], [0.035, 2.532, 6.279], [8.908, 4.04, 4.862], [3.433, 7.407, 6.415], [7.857, 9.651, 9.491], [6.365, 4.007, 3.282], [4.254, 2.959, 5.098], [3.772, 1.14, 2.697], [8.27, 1.158, 5.888], [7.61, 1.788, 1.492], [0.108, 5.848, 10.197], [7.604, 9.569, 6.843], [5.392, 0.882, 5.83], [9.61, 0.972, 8.557], [8.246, 5.987, 9.252], [7.816, 7.044, 6.304], [5.504, 6.018, 4.927], [10.636, 10.035, 6.056], [0.472, 4.891, 5.304]], "Si": [[10.023, 3.969, 6.024], [6.736, 8.184, 6.767], [7.109, 0.313, 1.809], [5.692, 7.105, 1.838]], "Sn": [[0.76, 7.766, 1.066], [2.2, 2.437, 7.62], [6.976, 10.584, 5.053], [2.038, 5.932, 6.053], [9.0, 5.294, 0.403], [10.212, 0.996, 5.096], [9.632, 8.234, 5.737], [8.704, 8.267, 2.639], [2.358, 10.061, 9.889], [5.14, 1.588, 9.845], [6.037, 9.146, 9.933], [4.526, 4.561, 3.905], [0.42, 0.334, 2.164], [10.023, 6.32, 8.389], [7.581, 4.068, 8.848], [2.096, 5.355, 9.549], [4.304, 7.749, 4.61], [10.688, 2.036, 9.996], [3.054, 2.541, 1.333], [3.476, 0.994, 4.662]]}}, "run_times": ["r²SCAN response to a field in our DFT code, 4 runs (97 to 100 atoms): 27 to 32 s each on one H100."]}